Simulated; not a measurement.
{"formula": "WRu3", "space_group": "Pm-3m", "property": "surface energy and work function", "of": {"face": "(1 1 0)", "terminations": ["2 Ru, with WRu at 1.35 Å beneath it as cut", "WRu, with 2 Ru at 1.36 Å beneath it as cut"]}, "method": {"name": "r²SCAN on a slab", "program": "dft", "known_error": "In our r²SCAN tests, work functions were 0.2 eV too low on average and up to 0.7 (37 faces of 16 crystals), and five elements' mean surface energies within 21% of measurement; compounds' are untested."}, "notes": ["The surface stress is rough: in our test on one face of a metal, it went from 0.8 to 1.9 N/m with the mesh and the thickness.", "The cut breaks 28.9 Ru–Ru (2.71 Å) and 28.9 W–Ru (2.71 Å) bonds per nm², for the two new faces together.", "The slab's two sides differ, so its energy and stress are their means, and any pair of numbers is in the order of the terminations.", "The slab is bare and stoichiometric. A learned potential (PET-OMat) chose its cut and starting positions, from which r²SCAN relaxed it, with its middle held. A reconstruction may have been missed, and no other thickness was tried.", "The values leave out spin–orbit coupling."], "caution": "The crystal's structure or ground state is in some doubt; see the notes after the results.", "structure": {"cell": {"a": 3.833}, "sites": [["W", "1a", 0, 0, 0], ["Ru", "3c", 0, 0.5, 0.5]], "relaxed_in": "r²SCAN", "starting_structure": "a calculated one from the Alexandria database", "slab": {"atoms": 24, "thickness_A": 16.3, "surface_cell": {"a": 3.83, "b": 5.42, "gamma": 90.0}}}, "values": {"mean_surface_energy_J_per_m2": 3.05, "work_function_eV": [4.29, 4.41], "mean_tensile_surface_stress_averaged_over_directions_N_per_m": 2.5, "outer_atoms_move_out_from_slab_middle_A": [{"Ru": -0.14}, {"W": -0.22, "Ru": -0.11}]}, "ground_state": {"method": "r²SCAN", "program": "dft", "energy_above_hull_meV_per_atom": 38, "magnetic_order": "none"}, "notes_on_the_results": {"notes": ["Another cut of this face gives 3.03 J/m².", "The remaining notes are on the crystal's structure and ground state.", "The crystal lies 38 meV per atom above another structure of this formula, one from the Materials Project in space group P6_3/mmc."]}, "run_times": {"this_property": ["The learned potential PET-OMat, first guess at the structure, which DFT may not use (4 atoms): 9 s on 4 vCPUs (AMD EPYC).", "The learned potential PET-OMat, screening and relaxations of candidate slabs, 3 runs (at most 112 atoms): from 28 s (1 face) to 58 s (8 faces) on 16 vCPUs, summing to 1.9 min.", "r²SCAN relaxation in a fixed cell, 4 runs (cell with vacuum): from 21 s (24 atoms, 70 k-points, 5 steps) to 81 s (48 atoms, 35 k-points, 6 steps) on 16 vCPUs, summing to 2.7 min.", "r²SCAN single point, 3 runs (cell with vacuum): from 28 s (24 atoms, 150 k-points) to 2.0 min (48 atoms, 80 k-points) on 16 vCPUs, summing to 2.9 min.", "r²SCAN single point, 5 runs: from 9 s (4 atoms, 3,000 k-points) to 41 s (16 atoms, 225 k-points, cell with vacuum) on 4 vCPUs (AMD EPYC), summing to 2.0 min.", "Together these used 2.2 vCPU-hours.", "These runs were for 4 cuts of its faces together."]}}